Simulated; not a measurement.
{"formula": "Mg2PdIn2", "space_group": "I4_1/amd", "property": "optical response and colour of a metal", "method": {"name": "r²SCAN", "program": "dft", "known_error": "In our tests on 21 metals, its reflectance near 633 nm missed the measured one by 4 percentage points in the median, but by 19 to 28 in copper, TiN and AuAl₂, and in an earlier test by 38 in VN."}, "notes": ["The spectrum is that of independent particles, without local fields or spin–orbit coupling. The free electrons' damping isn't calculated, but taken as 0.1 eV. The transitions between bands are smeared by 0.1 eV, and their lifetimes, which would smooth peaks and dips, are left out.", "A reflectance is a flat surface's at normal incidence, and the colour is that of its mirror reflection in daylight. They and ε are means over polarisations. The film is free-standing and has that mean ε, and the sunlight is AM1.5G. The sphere is far smaller than the wavelength, and a value for a range is a mean over photon energy.", "The lowest plasmon is taken as the first energy at which ε₁ rises through zero with an ε₂ under 2, or under 5 if that zero is sharp. The strongest peak of energy loss can lie far higher. Over 8 eV ε₁ often grazes zero, so the plasmon can be many eV wide, and another zero could have counted. Its energy hasn't been tested against measurement."], "values": {"unscreened_plasma_energy_of_free_electrons_eV": 6.93, "least_unscreened_plasma_energy_over_polarisations_eV": 6.72, "polarisation_of_plasmon_and_onset": "none, as they are those of the mean ε", "lowest_plasmon_eV": 10.84, "interband_onset_eV": null, "reflectance_percent": {"450 nm": 73, "550 nm": 75, "633 nm": 77, "650 nm": 76}, "permittivity_at_633_nm": {"ε1": -19, "ε2": 16}, "interband_ε2": {"0.5 eV": 76, "0.75 eV": 49, "1 eV": 36, "1.25 eV": 26, "1.5 eV": 19, "2 eV": 14, "3 eV": 6.5, "5 eV": 2.9}, "plasmonic_quality_−ε1/ε2_at_633_nm": 1.2, "colour_CIELAB": {"L*": 89, "a*": 1, "b*": 2, "C*": 2}, "sunlight_absorbed_by_an_opaque_piece_percent": 21, "daylight_through_a_10_nm_film_percent": 25, "width_of_hyperbolic_range_eV": 0.0, "absorption_of_a_small_sphere_in_water_um2_per_um3": {"400 to 700 nm": 15, "700 to 1350 nm": 2.7}, "mean_interband_ε2_from_800_to_2500_nm": 37}, "structure": {"origin_choice": 2, "cell": {"a": 4.486, "c": 21.594}, "sites": [["Mg", "8e", 0, 0.25, 0.1956], ["Pd", "4a", 0, 0.75, 0.125], ["In", "8e", 0, 0.25, 0.0517]], "relaxed_in": "r²SCAN", "starting_structure": "a calculated one from the Alexandria database"}, "ground_state": {"method": "r²SCAN", "program": "dft", "energy_above_hull_meV_per_atom": 59, "magnetic_order": "none"}, "notes_on_the_results": {"notes": ["The free electrons' plasma energy is 6.93 eV (7.0 across c and 6.7 along c). With the transitions between bands, the lowest plasmon lies at 10.84 eV, where the mean ε₁ rises through zero and ε₂, with the free electrons' part, is 0.71.", "The mean ε₂ of the transitions between bands is already over 1 at 0.3 eV, the lowest energy that is looked at, so no onset is given. A clear window, in which it stays under 1 just above the plasmon, is looked for only where the plasmon lies under 5 eV.", "The absorption of a small sphere of it in water has no strong, clear peak between 0.5 and 5 eV, but rises to 183 μm² per μm³ by 5 eV. The sphere's plasmon needs ε₁ near −3.5 and a small ε₂."]}, "run_times": {"this_property": ["r²SCAN single point with independent-particle optics (10 atoms, 288 k-points, 139 bands, k·p interpolation between the k-points): 1.9 min on 4 vCPUs (Intel Xeon)."]}}